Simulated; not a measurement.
{"series": "Loss of Me from MMe(OMe)2 as a radical, in the gas", "what_changes": "the central atom, M", "about": "These values are gathered from the members' own records, and the series may have further members that aren't given here. A pair of members is compared in the methods that have both. The methods disagree on it if two put it in opposite orders, each by more than any stated margin, and it's otherwise too close to tell if one is within that margin. Signs are counted likewise. A percentage is null where the mean size is within the margin. Agreement between methods doesn't show that they're right.", "quantities": [{"quantity": "the reaction's enthalpy at 298 K, in kJ/mol", "methods_and_checks": ["Single points, in Gaussian bases, on PBE0-D3(BJ) structures, with shared vibrational and spin–orbit terms. CCSD(T) is in a triple-zeta basis, with MP2's correction to quadruple zeta. A member may never have been made. The check that follows covers only the members that are marked as within it. On 36 measured main-group bond enthalpies (nearly all to H, halogens or alkyls, and none of them to Ga or In), ωB97M-V is off by a mean of 10 kJ/mol (3.1%), and passes the marks that were set beforehand."], "members": [{"member": "BMe(OMe)2", "ωB97M-V": 452.7, "PBE0-D3(BJ)": 430.7, "r²SCAN-D4": 411.7, "ωB97M(2)": 448.4, "CCSD(T)": 440.8}, {"member": "AlMe(OMe)2", "ωB97M-V": 366.1, "PBE0-D3(BJ)": 340.3, "r²SCAN-D4": 326.4, "ωB97M(2)": 355.4, "CCSD(T)": 351.6}, {"member": "GaMe(OMe)2", "ωB97M-V": 321.4, "PBE0-D3(BJ)": 309.1, "r²SCAN-D4": 290.8, "ωB97M(2)": 325.5, "CCSD(T)": 327.0}, {"member": "InMe(OMe)2", "ωB97M-V": 262.9, "PBE0-D3(BJ)": 245.1, "r²SCAN-D4": 222.3, "ωB97M(2)": 263.4, "CCSD(T)": 261.0}], "agreement": {"margin": 4.0, "all methods": {"on_each_member's_sign": {"agree": 4, "disagree": 0}, "on_each_pair's_order": {"agree": 6, "disagree": 0}}, "PBE0-D3(BJ) against ωB97M-V": {"on_each_member's_sign": {"agree": 4, "disagree": 0}, "on_each_pair's_order": {"agree": 6, "disagree": 0}, "mean_difference": -19.5, "mean_absolute_difference_as_percent_of_the_mean_size": 5.6, "mean_absolute_difference_in_changes_between_members_as_percent_of_their_mean_size": 7.3}, "r²SCAN-D4 against ωB97M-V": {"on_each_member's_sign": {"agree": 4, "disagree": 0}, "on_each_pair's_order": {"agree": 6, "disagree": 0}, "mean_difference": -38.0, "mean_absolute_difference_as_percent_of_the_mean_size": 10.8, "mean_absolute_difference_in_changes_between_members_as_percent_of_their_mean_size": 5.2}, "ωB97M(2) against ωB97M-V": {"on_each_member's_sign": {"agree": 4, "disagree": 0}, "on_each_pair's_order": {"agree": 6, "disagree": 0}, "mean_difference": -2.6, "mean_absolute_difference_as_percent_of_the_mean_size": 1.4, "mean_absolute_difference_in_changes_between_members_as_percent_of_their_mean_size": 8.0}, "CCSD(T) against ωB97M-V": {"on_each_member's_sign": {"agree": 4, "disagree": 0}, "on_each_pair's_order": {"agree": 6, "disagree": 0}, "mean_difference": -5.67, "mean_absolute_difference_as_percent_of_the_mean_size": 2.4, "mean_absolute_difference_in_changes_between_members_as_percent_of_their_mean_size": 11.4}}}, {"quantity": "the length of the bond that breaks, in Å", "methods_and_checks": ["Relaxed in PBE0-D3(BJ), in the DFT code. On 33 measured gas-phase bond lengths, PBE0-D3(BJ) is off by a mean of 0.009 Å (0.5%), and passes the marks that were set beforehand."], "members": [{"member": "BMe(OMe)2", "PBE0-D3(BJ)": 1.57}, {"member": "AlMe(OMe)2", "PBE0-D3(BJ)": 1.937}, {"member": "GaMe(OMe)2", "PBE0-D3(BJ)": 1.933}, {"member": "InMe(OMe)2", "PBE0-D3(BJ)": 2.123}]}]}